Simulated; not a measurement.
{"formula": "PtCu6Ga2", "space_group": "C2/c", "property": "relaxed structure and formation energy", "method": {"name": "r²SCAN", "program": "dft", "known_error": "On alloys and other crystals with few anions or none in our tests, it missed measured formation enthalpies by 0.05 eV per atom and volumes by 1.5% on average. Its competing phases and elements may have used any of our builds. Put on one zero, their energies agreed within 0.13 meV per atom in nine of ten, but about one magnetic run in fifty ended in another state."}, "notes": ["A learned potential took the relaxation's first steps, and DFT finished it. No distortion of lower symmetry was looked for, except any that an order of spins or orbitals brings, so the crystal may be unstable against one.", "The values with spin–orbit coupling rest on a further run, with no atom moved. All the others leave it out.", "The hull is built from a list of measured and predicted phases of these elements, in the same method. Most of those were relaxed by a learned potential and then loosely by DFT, which in a few left the potential's cell as it was.", "In our tests the cohesive energies of 22 transition metals missed by 0.4 eV per atom on average, and a compound carries its elements' errors in proportion.", "The states at the Fermi level are averaged over about 0.1 eV.", "A label such as Cu1 counts that element's sites, in the structure's order.", "The formation energy is relative to fcc Pt, fcc Cu and α-Ga.", "Our list of phases has no other structure of this formula, so none was compared."], "structure": {"cell": {"a": 9.525, "b": 8.892, "c": 6.668, "beta": 125.59}, "sites": [["Pt", "4e", 0, 0.177, 0.25], ["Cu", "8f", 0.0446, 0.3686, 0.9675], ["Cu", "8f", 0.1047, 0.0946, 0.6945], ["Cu", "8f", 0.2296, 0.1524, 0.1361], ["Ga", "8f", 0.1864, 0.4088, 0.4331]], "relaxed_in": "r²SCAN", "before_relaxation": {"source": "a calculated one from the Alexandria database", "space_group": "C2/c", "cell": {"a": 9.598, "b": 9.038, "c": 6.774, "beta": 125.69}, "sites": [["Pt", "4e", 0, 0.1763, 0.25], ["Cu", "8f", 0.0447, 0.3684, 0.9684], ["Cu", "8f", 0.1047, 0.0947, 0.6937], ["Cu", "8f", 0.229, 0.1519, 0.1343], ["Ga", "8f", 0.1857, 0.4084, 0.4338]]}}, "values": {"formation_energy_eV_per_atom": -0.142, "energy_above_hull_meV_per_atom": 68, "cohesive_energy_eV_per_atom": 4.0, "band_gap_eV": 0.0, "states_at_fermi_level_per_eV_per_atom": 0.3, "unenhanced_sommerfeld_coefficient_mJ_per_K2_per_mol_of_atoms": 0.7, "density_g_per_cm3": 10.35, "volume_Å3_per_atom": 12.76, "magnetic_order": "none", "formation_energy_with_spin_orbit_eV_per_atom": -0.137, "band_gap_with_spin_orbit_eV": 0.0, "states_at_fermi_level_with_spin_orbit_per_eV_per_atom": 0.3, "dimensions_of_bonding": 3, "is_polar": false, "nearest_neighbours_Å": {"Cu–Cu": 2.4, "Cu–Ga": 2.44, "Pt–Ga": 2.52}, "neighbours": {"Pt": "4 Ga (2 at 2.52 and 2 at 2.57 Å) and 8 Cu at 2.62 to 2.75 Å", "Cu1": "7 Cu at 2.40 to 2.75 Å, 3 Ga (1 at 2.48, 1 at 2.59 and 1 at 2.67 Å) and 1 Pt at 2.75 Å", "Cu2": "8 Cu at 2.50 to 2.75 Å, 2 Ga at 2.58 and 2.67 Å and 2 Pt at 2.62 and 2.72 Å", "Cu3": "8 Cu at 2.40 to 2.70 Å, 2 Ga at 2.44 and 2.55 Å and 1 Pt at 2.71 Å", "Ga": "7 Cu at 2.44 to 2.67 Å, 2 Pt at 2.52 and 2.57 Å and 2 Ga at 2.91 and 3.00 Å"}, "lowest_mixture_of_other_formulas": [{"formula": "Cu", "share_of_atoms": 0.667}, {"formula": "PtGa2", "space_group": "Fm-3m", "share_of_atoms": 0.333, "formation_energy_eV_per_atom": -0.63, "structure_is_from": "the Materials Project"}], "energy_above_that_mixture_meV_per_atom": 68}, "notes_on_the_results": {"notes": ["No lower state came from starting with parallel spins."]}, "run_times": {"relaxation_and_ground_state": ["The learned potential PET-MAD, first guess at the structure, which DFT may not use (18 atoms): 12 s on 4 vCPUs (AMD EPYC).", "r²SCAN single point (18 atoms, 45 k-points, spin-polarised): 43 s on 4 vCPUs (Intel Xeon).", "r²SCAN single point, 4 runs (18 atoms): from 9 s (150 k-points, spin-polarised, light settings) to 33 s (392 k-points) on 16 vCPUs, summing to 74 s.", "r²SCAN relaxation, 2 runs (18 atoms, 5 steps): 31 s (180 k-points) and 47 s (392 k-points) on 16 vCPUs (Intel Xeon).", "r²SCAN single point with band energies (18 atoms, 180 k-points, bands at 257 k-points): 64 s on 16 vCPUs (Intel Xeon).", "r²SCAN single point with density of states (18 atoms, 80 k-points, 640-point k-mesh for the density of states): 38 s on 16 vCPUs (Intel Xeon).", "r²SCAN+SOC single point with density of states (18 atoms, 80 k-points, 640-point k-mesh for the density of states): 2.4 min on 16 vCPUs (Intel Xeon).", "Together these used 1.8 vCPU-hours."]}}